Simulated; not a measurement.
{"formula": "CdBr2·2H2O", "space_group": "C2/m", "property": "spin–orbit splittings at the band edges", "method": {"name": "r²SCAN with spin–orbit coupling", "program": "dft", "known_error": "In our tests on 11 semiconductors with no atom heavier than tellurium, r²SCAN's split-off energies were typically 5% under the measured ones (in Carrier and Wei, arXiv:cond-mat/0403409), while its gaps are usually too narrow, and its spin splittings have had only one test against measurement (Sakano et al., arXiv:1205.3005)."}, "notes": ["The bands, and so the gap, were made self-consistent with spin–orbit coupling, with no atom moved.", "The crystal has an inversion, which with time reversal keeps every level twofold, so no band's spins are split.", "Coordinates of k are in the reciprocal axes of the conventional cell.", "The remaining notes are on the crystal's structure and ground state.", "The gap in r²SCAN+rVV10 is typically 20 to 30% too narrow, by our tests."], "values": {"r²SCAN_gap_without_the_coupling_eV": 3.68, "r²SCAN_gap_with_the_coupling_eV": 3.65, "valence_top_at": "zone-boundary point k = (0, 0, 0.5)", "conduction_bottom_at": "Γ", "valence_spin_splitting_meV": 0, "valence_spin_splitting_coefficient_α_eV_Å": 0, "conduction_spin_splitting_meV": 0, "conduction_spin_splitting_coefficient_α_eV_Å": 0}, "structure": {"cell": {"a": 7.653, "b": 9.261, "c": 3.924, "beta": 97.02}, "sites": [["Cd", "2a", 0, 0, 0], ["O", "4g", 0, 0.2469, 0], ["H", "8j", 0.0771, 0.3091, 0.1505], ["Br", "4i", 0.2541, 0, 0.5554]], "relaxed_in": "r²SCAN+rVV10", "starting_structure": "a calculated one from the Alexandria database"}, "ground_state": {"method": "r²SCAN+rVV10", "program": "dft", "energy_above_hull_meV_per_atom": 21, "magnetic_order": "none"}, "notes_on_the_results": {"notes": ["Without the coupling, neither edge is a threefold level that lies clear of the other bands, so no split-off energy is given."]}, "run_times": {"this_property": ["r²SCAN single point, 2 runs (9 atoms): 6 s (72 k-points) and 15 s (288 k-points) on 4 vCPUs (Intel Xeon).", "r²SCAN single point with band energies, 2 runs (9 atoms, 72 k-points): 6 s (bands at 10 k-points) and 10 s (bands at 132 k-points) on 4 vCPUs (Intel Xeon).", "r²SCAN+SOC single point with band energies (9 atoms, 72 k-points, with a search for the band edges over many further k-points): 13 s on 16 vCPUs (Intel Xeon).", "Together these used 5.9 vCPU-minutes."]}}